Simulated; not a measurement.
{"series": "Added H atoms in amorphous Al–Sn–Zn oxide (Al:Sn:Zn = 1:2:4)", "what_changes": "the site", "about": "These values are gathered from the members' own records, and the series may have further members that aren't given here. A pair of members is compared in the methods that have both. The methods disagree on it if two put it in opposite orders, each by more than any stated margin, and it's otherwise too close to tell if one is within that margin. Signs are counted likewise. A percentage is null where the mean size is within the margin. Agreement between methods doesn't show that they're right.", "quantities": [{"quantity": "the level (+1/−1) from the conduction edge, in eV", "methods_and_checks": ["Plane-wave PAW DFT, in periodic amorphous cells of 52 to 72 metal atoms that a learned potential quenched and r²SCAN relaxed. r²SCAN found the structures, and the hybrids are single points there. DD-PBE0 has 1/ε∞ of exact exchange, and HISS is a double range-separated hybrid. \"HSE06, relaxed\" is no single point, but has each structure converged again in HSE06. At each charge DFT relaxed starting structures about the site, and for a full shell that stayed there a learned potential proposed more. The lowest form at the site was taken, which needn't be the lowest in the cell. Where hops were searched, it then settled, step by step, into any lower minimum that it reaches with its electrons kept, either over less than 0.2 eV or, if that minimum is no hop away, by a way no higher than its lowest hop. Values are for the settled form unless they say otherwise. H was searched throughout one sphere, of radius 3.5 Å about an O, so its forms lie at different places. At +1 it's a hydroxyl. At −1 it was searched as H⁻ on metal, and separately as a hydroxyl beside two electrons that metals trap within 4.2 Å of the H, and a level takes the lower of those in each method unless it says otherwise. That second search mostly began by drawing two metals together as the O between them made way, or by making room for a lone pair on any Sn, Sb or Ge. It had no learned potential, hops or settling, so how fast its form arises is unknown, and charge 0 wasn't started from it. A formation energy has the Fermi level at the conduction edge, counts O from ½O₂ and H from ½H₂ at rest, and has Kumagai and Oba's correction for a charge's images. A level (q/q′) is the Fermi level at which those charges tie. Levels are counted from the same method's conduction edge in the perfect cell, with its atoms at rest, so a negative one is in the gap and a positive one in the band. A site that has no such form, as one that traps nothing, has no value. A random sample of defects was repeated, across some tens of amorphous oxides of In or Sn with various other cations. From each method's conduction edge, 136 levels lay on average 0.53 eV higher in r²SCAN than in the RPA with G₀W₀'s edge, and 0.38 higher in HSE06 (20 and 14% of G₀W₀'s gap). DD-PBE0's and HISS's differed from the RPA's by 2 and 4% of it (root mean squares), though their gaps are 19 and 23% wider. None of those was a one-electron level, or that of a hydroxyl's own search. Shallow forms may ionise in a larger cell. Nothing that this method gives for defects in this film has been checked against measurements. Against six measured amorphous oxides with Sn or Mg, HSE06's gaps were on average 31% too narrow, and HISS's and DD-PBE0's 12 and 15% off (root mean squares). What follows is of the same method in oxides of In, Ga and Zn alone. We found no measured thermodynamic level or formation energy of this defect in an amorphous film, so those and their trends with composition are unchecked. r²SCAN and HSE06 make H a shallow donor in crystalline ZnO, In₂O₃ and β-Ga₂O₃, as H or muonium is observed to be, while DD-PBE0 and HISS put its (+1/−1) level 0.3 eV under β-Ga₂O₃'s conduction edge. In dense amorphous InGaZnO₄ each method makes the lowest H⁺ stabler than the lowest H⁻ up to the conduction edge, in all eight cells, and in HSE06 no neutral atom was stable at any of 58 sites, as measured carriers and muons imply. A hydroxyl beside two trapped electrons, which was searched after that check, is stabler than the cell's lowest H⁺ at the edge in one of them in DD-PBE0 and HISS, and in none in r²SCAN or HSE06. With no bar set, H⁻'s filled level there (at the 50 or so sites where it stood out from the valence band) was on average 27% shallower in HSE06 than a measured state that grows with H but may be OH's, and 3 to 6% deeper in HISS and DD-PBE0. Five of hydrogen's harmonic wavenumbers in crystalline ZnO and In₂O₃ were 5.3% from measured ones in r²SCAN (root mean square, with the stretches' anharmonicity taken out), which just misses our bar of 5%. HSE06's gap of amorphous InGaZnO₄ is 21% under measured ones, and DD-PBE0's and HISS's are 8 to 9% over."], "members": [{"member": "cell 1, site 70", "r²SCAN": 0.52, "HSE06": 0.26, "HISS": -0.09, "HSE06, relaxed": 0.2}, {"member": "cell 1, site 97", "r²SCAN": 0.23, "HSE06": -0.06, "DD-PBE0": -0.52, "HISS": -0.47}, {"member": "cell 2, site 161", "r²SCAN": 0.58, "HSE06": 0.43, "DD-PBE0": 0.01}, {"member": "cell 2, site 76", "r²SCAN": 0.52, "HSE06": 0.33, "DD-PBE0": -0.09, "HISS": 0.08}, {"member": "cell 3, site 139", "r²SCAN": 0.33, "HISS": -0.06, "HSE06, relaxed": 0.08}, {"member": "cell 3, site 76", "r²SCAN": 0.15, "HSE06": -0.06, "DD-PBE0": -0.5, "HISS": -0.41, "HSE06, relaxed": -0.11}, {"member": "cell 4, site 122", "r²SCAN": 0.47, "HSE06": 0.34, "DD-PBE0": -0.07, "HISS": 0.12, "HSE06, relaxed": 0.26}, {"member": "cell 4, site 123", "r²SCAN": 0.42, "HSE06": 0.21, "HISS": -0.06, "HSE06, relaxed": 0.16}, {"member": "cell 5, site 86", "r²SCAN": 0.5, "DD-PBE0": -0.15, "HISS": -0.05, "HSE06, relaxed": 0.25}, {"member": "cell 5, site 91", "r²SCAN": 0.49, "HSE06": 0.3, "DD-PBE0": -0.14, "HISS": -0.03, "HSE06, relaxed": 0.26}, {"member": "cell 6, site 154", "r²SCAN": 0.41, "HSE06": 0.15, "DD-PBE0": -0.3, "HISS": -0.24, "HSE06, relaxed": 0.12}, {"member": "cell 6, site 159", "r²SCAN": 0.57, "HSE06": 0.31, "DD-PBE0": -0.14, "HISS": -0.04, "HSE06, relaxed": 0.26}]}, {"quantity": "the level (+1/−1) from the conduction edge once each charge has made the most downhill of its lowest few hops, if any, in eV", "methods_and_checks": ["Plane-wave PAW DFT, in periodic amorphous cells of 52 to 72 metal atoms that a learned potential quenched and r²SCAN relaxed. r²SCAN found the structures, and the hybrids are single points there. DD-PBE0 has 1/ε∞ of exact exchange, and HISS is a double range-separated hybrid. \"HSE06, relaxed\" is no single point, but has each structure converged again in HSE06. At each charge DFT relaxed starting structures about the site, and for a full shell that stayed there a learned potential proposed more. The lowest form at the site was taken, which needn't be the lowest in the cell. Where hops were searched, it then settled, step by step, into any lower minimum that it reaches with its electrons kept, either over less than 0.2 eV or, if that minimum is no hop away, by a way no higher than its lowest hop. Values are for the settled form unless they say otherwise. H was searched throughout one sphere, of radius 3.5 Å about an O, so its forms lie at different places. At +1 it's a hydroxyl. At −1 it was searched as H⁻ on metal, and separately as a hydroxyl beside two electrons that metals trap within 4.2 Å of the H, and a level takes the lower of those in each method unless it says otherwise. That second search mostly began by drawing two metals together as the O between them made way, or by making room for a lone pair on any Sn, Sb or Ge. It had no learned potential, hops or settling, so how fast its form arises is unknown, and charge 0 wasn't started from it. A formation energy has the Fermi level at the conduction edge, counts O from ½O₂ and H from ½H₂ at rest, and has Kumagai and Oba's correction for a charge's images. A level (q/q′) is the Fermi level at which those charges tie. Levels are counted from the same method's conduction edge in the perfect cell, with its atoms at rest, so a negative one is in the gap and a positive one in the band. A site that has no such form, as one that traps nothing, has no value. A random sample of defects was repeated, across some tens of amorphous oxides of In or Sn with various other cations. From each method's conduction edge, 136 levels lay on average 0.53 eV higher in r²SCAN than in the RPA with G₀W₀'s edge, and 0.38 higher in HSE06 (20 and 14% of G₀W₀'s gap). DD-PBE0's and HISS's differed from the RPA's by 2 and 4% of it (root mean squares), though their gaps are 19 and 23% wider. None of those was a one-electron level, or that of a hydroxyl's own search. Shallow forms may ionise in a larger cell. Nothing that this method gives for defects in this film has been checked against measurements. Against six measured amorphous oxides with Sn or Mg, HSE06's gaps were on average 31% too narrow, and HISS's and DD-PBE0's 12 and 15% off (root mean squares). What follows is of the same method in oxides of In, Ga and Zn alone. We found no measured thermodynamic level or formation energy of this defect in an amorphous film, so those and their trends with composition are unchecked. r²SCAN and HSE06 make H a shallow donor in crystalline ZnO, In₂O₃ and β-Ga₂O₃, as H or muonium is observed to be, while DD-PBE0 and HISS put its (+1/−1) level 0.3 eV under β-Ga₂O₃'s conduction edge. In dense amorphous InGaZnO₄ each method makes the lowest H⁺ stabler than the lowest H⁻ up to the conduction edge, in all eight cells, and in HSE06 no neutral atom was stable at any of 58 sites, as measured carriers and muons imply. A hydroxyl beside two trapped electrons, which was searched after that check, is stabler than the cell's lowest H⁺ at the edge in one of them in DD-PBE0 and HISS, and in none in r²SCAN or HSE06. With no bar set, H⁻'s filled level there (at the 50 or so sites where it stood out from the valence band) was on average 27% shallower in HSE06 than a measured state that grows with H but may be OH's, and 3 to 6% deeper in HISS and DD-PBE0. Five of hydrogen's harmonic wavenumbers in crystalline ZnO and In₂O₃ were 5.3% from measured ones in r²SCAN (root mean square, with the stretches' anharmonicity taken out), which just misses our bar of 5%. HSE06's gap of amorphous InGaZnO₄ is 21% under measured ones, and DD-PBE0's and HISS's are 8 to 9% over."], "members": [{"member": "cell 1, site 70", "r²SCAN": 0.52, "HSE06": 0.26, "HISS": -0.09, "HSE06, relaxed": 0.2}, {"member": "cell 1, site 97", "r²SCAN": 0.23, "HSE06": -0.06, "DD-PBE0": -0.52, "HISS": -0.47}, {"member": "cell 2, site 161", "r²SCAN": 0.58, "HSE06": 0.43, "DD-PBE0": 0.01}, {"member": "cell 2, site 76", "r²SCAN": 0.25, "HSE06": -0.04, "DD-PBE0": -0.49, "HISS": -0.4, "HSE06, relaxed": -0.09}, {"member": "cell 3, site 139", "r²SCAN": 0.33, "HISS": -0.06, "HSE06, relaxed": 0.08}, {"member": "cell 3, site 76", "r²SCAN": 0.15, "HSE06": -0.06, "DD-PBE0": -0.5, "HISS": -0.41, "HSE06, relaxed": -0.11}, {"member": "cell 4, site 122", "r²SCAN": 0.47, "HSE06": 0.34, "DD-PBE0": -0.07, "HISS": 0.12, "HSE06, relaxed": 0.26}, {"member": "cell 4, site 123", "r²SCAN": 0.66, "HSE06": 0.47, "DD-PBE0": 0.05, "HISS": 0.23, "HSE06, relaxed": 0.42}, {"member": "cell 5, site 86", "r²SCAN": 0.5, "DD-PBE0": -0.15, "HISS": -0.05, "HSE06, relaxed": 0.25}, {"member": "cell 5, site 91", "r²SCAN": 0.49, "HSE06": 0.3, "DD-PBE0": -0.14, "HISS": -0.03, "HSE06, relaxed": 0.26}, {"member": "cell 6, site 154", "r²SCAN": 0.41, "HSE06": 0.15, "DD-PBE0": -0.3, "HISS": -0.24, "HSE06, relaxed": 0.12}, {"member": "cell 6, site 159", "r²SCAN": 0.34, "HSE06": 0.15, "HISS": -0.14, "HSE06, relaxed": 0.11}]}, {"quantity": "the formation energy at charge +1, in eV", "methods_and_checks": ["Plane-wave PAW DFT, in periodic amorphous cells of 52 to 72 metal atoms that a learned potential quenched and r²SCAN relaxed. r²SCAN found the structures, and the hybrids are single points there. DD-PBE0 has 1/ε∞ of exact exchange, and HISS is a double range-separated hybrid. \"HSE06, relaxed\" is no single point, but has each structure converged again in HSE06. At each charge DFT relaxed starting structures about the site, and for a full shell that stayed there a learned potential proposed more. The lowest form at the site was taken, which needn't be the lowest in the cell. Where hops were searched, it then settled, step by step, into any lower minimum that it reaches with its electrons kept, either over less than 0.2 eV or, if that minimum is no hop away, by a way no higher than its lowest hop. Values are for the settled form unless they say otherwise. H was searched throughout one sphere, of radius 3.5 Å about an O, so its forms lie at different places. At +1 it's a hydroxyl. At −1 it was searched as H⁻ on metal, and separately as a hydroxyl beside two electrons that metals trap within 4.2 Å of the H, and a level takes the lower of those in each method unless it says otherwise. That second search mostly began by drawing two metals together as the O between them made way, or by making room for a lone pair on any Sn, Sb or Ge. It had no learned potential, hops or settling, so how fast its form arises is unknown, and charge 0 wasn't started from it. A formation energy has the Fermi level at the conduction edge, counts O from ½O₂ and H from ½H₂ at rest, and has Kumagai and Oba's correction for a charge's images. A level (q/q′) is the Fermi level at which those charges tie. Levels are counted from the same method's conduction edge in the perfect cell, with its atoms at rest, so a negative one is in the gap and a positive one in the band. A site that has no such form, as one that traps nothing, has no value. A random sample of defects was repeated, across some tens of amorphous oxides of In or Sn with various other cations. From each method's conduction edge, 136 levels lay on average 0.53 eV higher in r²SCAN than in the RPA with G₀W₀'s edge, and 0.38 higher in HSE06 (20 and 14% of G₀W₀'s gap). DD-PBE0's and HISS's differed from the RPA's by 2 and 4% of it (root mean squares), though their gaps are 19 and 23% wider. None of those was a one-electron level, or that of a hydroxyl's own search. Shallow forms may ionise in a larger cell. Nothing that this method gives for defects in this film has been checked against measurements. Against six measured amorphous oxides with Sn or Mg, HSE06's gaps were on average 31% too narrow, and HISS's and DD-PBE0's 12 and 15% off (root mean squares). What follows is of the same method in oxides of In, Ga and Zn alone. We found no measured thermodynamic level or formation energy of this defect in an amorphous film, so those and their trends with composition are unchecked. r²SCAN and HSE06 make H a shallow donor in crystalline ZnO, In₂O₃ and β-Ga₂O₃, as H or muonium is observed to be, while DD-PBE0 and HISS put its (+1/−1) level 0.3 eV under β-Ga₂O₃'s conduction edge. In dense amorphous InGaZnO₄ each method makes the lowest H⁺ stabler than the lowest H⁻ up to the conduction edge, in all eight cells, and in HSE06 no neutral atom was stable at any of 58 sites, as measured carriers and muons imply. A hydroxyl beside two trapped electrons, which was searched after that check, is stabler than the cell's lowest H⁺ at the edge in one of them in DD-PBE0 and HISS, and in none in r²SCAN or HSE06. With no bar set, H⁻'s filled level there (at the 50 or so sites where it stood out from the valence band) was on average 27% shallower in HSE06 than a measured state that grows with H but may be OH's, and 3 to 6% deeper in HISS and DD-PBE0. Five of hydrogen's harmonic wavenumbers in crystalline ZnO and In₂O₃ were 5.3% from measured ones in r²SCAN (root mean square, with the stretches' anharmonicity taken out), which just misses our bar of 5%. HSE06's gap of amorphous InGaZnO₄ is 21% under measured ones, and DD-PBE0's and HISS's are 8 to 9% over."], "members": [{"member": "cell 1, site 70", "note": "Its own metals are Sn2Zn.", "r²SCAN": -0.65, "HSE06": -0.57, "HISS": -0.5, "HSE06, relaxed": -0.51}, {"member": "cell 1, site 97", "note": "Its own metals are SnZn2.", "r²SCAN": -0.88, "DD-PBE0": -0.27, "HISS": -0.55, "HSE06, relaxed": -0.61}, {"member": "cell 2, site 161", "note": "Its own metals are Zn3.", "r²SCAN": -1.31, "HSE06": -1.2, "DD-PBE0": -0.79, "HISS": -1.0, "HSE06, relaxed": -1.14}, {"member": "cell 2, site 76", "note": "Its own metals are Zn2.", "r²SCAN": -0.69, "HSE06": -0.45, "DD-PBE0": -0.02, "HISS": -0.16, "HSE06, relaxed": -0.4}, {"member": "cell 3, site 139", "note": "Its own metals are SnZn2.", "r²SCAN": -0.32, "HSE06": -0.14, "HISS": 0.09, "HSE06, relaxed": -0.08}, {"member": "cell 3, site 76", "note": "Its own metals are Sn2Zn.", "r²SCAN": -0.29, "HSE06": -0.11, "DD-PBE0": 0.33, "HISS": 0.24, "HSE06, relaxed": -0.06}, {"member": "cell 4, site 122", "note": "Its own metals are Zn3.", "r²SCAN": -0.86, "HSE06": -0.71, "DD-PBE0": -0.29, "HISS": -0.44, "HSE06, relaxed": -0.66}, {"member": "cell 4, site 123", "note": "Its own metals are AlSn.", "r²SCAN": -0.61, "HSE06": -0.39, "DD-PBE0": 0.04, "HISS": -0.09, "HSE06, relaxed": -0.35}, {"member": "cell 5, site 86", "note": "Its own metals are SnZn2.", "r²SCAN": -0.67, "HSE06": -0.43, "DD-PBE0": 0.03, "HISS": 0.04, "HSE06, relaxed": -0.4}, {"member": "cell 5, site 91", "note": "Its own metals are Sn2Zn.", "r²SCAN": -0.69, "HSE06": -0.53, "DD-PBE0": -0.1, "HISS": -0.2, "HSE06, relaxed": -0.49}, {"member": "cell 6, site 154", "note": "Its own metals are SnZn2.", "r²SCAN": -1.02, "HSE06": -0.85, "DD-PBE0": -0.41, "HISS": -0.53, "HSE06, relaxed": -0.82}, {"member": "cell 6, site 159", "note": "Its own metals are SnZn2.", "r²SCAN": -0.63, "HSE06": -0.44, "DD-PBE0": 0.0, "HISS": -0.08, "HSE06, relaxed": -0.41}]}, {"quantity": "the formation energy at charge −1, in eV", "methods_and_checks": ["Plane-wave PAW DFT, in periodic amorphous cells of 52 to 72 metal atoms that a learned potential quenched and r²SCAN relaxed. r²SCAN found the structures, and the hybrids are single points there. DD-PBE0 has 1/ε∞ of exact exchange, and HISS is a double range-separated hybrid. \"HSE06, relaxed\" is no single point, but has each structure converged again in HSE06. At each charge DFT relaxed starting structures about the site, and for a full shell that stayed there a learned potential proposed more. The lowest form at the site was taken, which needn't be the lowest in the cell. Where hops were searched, it then settled, step by step, into any lower minimum that it reaches with its electrons kept, either over less than 0.2 eV or, if that minimum is no hop away, by a way no higher than its lowest hop. Values are for the settled form unless they say otherwise. H was searched throughout one sphere, of radius 3.5 Å about an O, so its forms lie at different places. At +1 it's a hydroxyl. At −1 it was searched as H⁻ on metal, and separately as a hydroxyl beside two electrons that metals trap within 4.2 Å of the H, and a level takes the lower of those in each method unless it says otherwise. That second search mostly began by drawing two metals together as the O between them made way, or by making room for a lone pair on any Sn, Sb or Ge. It had no learned potential, hops or settling, so how fast its form arises is unknown, and charge 0 wasn't started from it. A formation energy has the Fermi level at the conduction edge, counts O from ½O₂ and H from ½H₂ at rest, and has Kumagai and Oba's correction for a charge's images. A level (q/q′) is the Fermi level at which those charges tie. Levels are counted from the same method's conduction edge in the perfect cell, with its atoms at rest, so a negative one is in the gap and a positive one in the band. A site that has no such form, as one that traps nothing, has no value. A random sample of defects was repeated, across some tens of amorphous oxides of In or Sn with various other cations. From each method's conduction edge, 136 levels lay on average 0.53 eV higher in r²SCAN than in the RPA with G₀W₀'s edge, and 0.38 higher in HSE06 (20 and 14% of G₀W₀'s gap). DD-PBE0's and HISS's differed from the RPA's by 2 and 4% of it (root mean squares), though their gaps are 19 and 23% wider. None of those was a one-electron level, or that of a hydroxyl's own search. Shallow forms may ionise in a larger cell. Nothing that this method gives for defects in this film has been checked against measurements. Against six measured amorphous oxides with Sn or Mg, HSE06's gaps were on average 31% too narrow, and HISS's and DD-PBE0's 12 and 15% off (root mean squares). What follows is of the same method in oxides of In, Ga and Zn alone. We found no measured thermodynamic level or formation energy of this defect in an amorphous film, so those and their trends with composition are unchecked. r²SCAN and HSE06 make H a shallow donor in crystalline ZnO, In₂O₃ and β-Ga₂O₃, as H or muonium is observed to be, while DD-PBE0 and HISS put its (+1/−1) level 0.3 eV under β-Ga₂O₃'s conduction edge. In dense amorphous InGaZnO₄ each method makes the lowest H⁺ stabler than the lowest H⁻ up to the conduction edge, in all eight cells, and in HSE06 no neutral atom was stable at any of 58 sites, as measured carriers and muons imply. A hydroxyl beside two trapped electrons, which was searched after that check, is stabler than the cell's lowest H⁺ at the edge in one of them in DD-PBE0 and HISS, and in none in r²SCAN or HSE06. With no bar set, H⁻'s filled level there (at the 50 or so sites where it stood out from the valence band) was on average 27% shallower in HSE06 than a measured state that grows with H but may be OH's, and 3 to 6% deeper in HISS and DD-PBE0. Five of hydrogen's harmonic wavenumbers in crystalline ZnO and In₂O₃ were 5.3% from measured ones in r²SCAN (root mean square, with the stretches' anharmonicity taken out), which just misses our bar of 5%. HSE06's gap of amorphous InGaZnO₄ is 21% under measured ones, and DD-PBE0's and HISS's are 8 to 9% over."], "members": [{"member": "cell 1, site 70", "r²SCAN": 0.39, "HSE06": -0.05, "DD-PBE0": -0.58, "HISS": -0.67, "HSE06, relaxed": -0.1}, {"member": "cell 1, site 97", "r²SCAN": -0.42, "HSE06": -0.8, "DD-PBE0": -1.31, "HISS": -1.49, "HSE06, relaxed": -0.86}, {"member": "cell 2, site 161", "r²SCAN": -0.14, "HSE06": -0.33, "DD-PBE0": -0.77, "HISS": -0.56}, {"member": "cell 2, site 76", "r²SCAN": 0.35, "HSE06": 0.21, "DD-PBE0": -0.2, "HISS": 0.0, "HSE06, relaxed": 0.15}, {"member": "cell 3, site 139", "r²SCAN": 0.34, "HSE06": 0.12, "HISS": -0.03, "HSE06, relaxed": 0.08}, {"member": "cell 3, site 76", "r²SCAN": 0.02, "HSE06": -0.24, "DD-PBE0": -0.67, "HISS": -0.57}, {"member": "cell 4, site 122", "r²SCAN": 0.08, "HSE06": -0.02, "DD-PBE0": -0.44, "HISS": -0.21, "HSE06, relaxed": -0.14}, {"member": "cell 4, site 123", "r²SCAN": 0.23, "HSE06": 0.02, "DD-PBE0": -0.4, "HISS": -0.2, "HSE06, relaxed": -0.03}, {"member": "cell 5, site 86", "r²SCAN": 0.34, "HSE06": 0.14, "DD-PBE0": -0.27, "HISS": -0.05, "HSE06, relaxed": 0.1}, {"member": "cell 5, site 91", "HSE06": 0.07, "DD-PBE0": -0.39, "HISS": -0.25, "HSE06, relaxed": 0.03}, {"member": "cell 6, site 154", "r²SCAN": -0.2, "HSE06": -0.54, "DD-PBE0": -1.02, "HISS": -1.01, "HSE06, relaxed": -0.58}, {"member": "cell 6, site 159", "r²SCAN": 0.5, "HSE06": 0.17, "HISS": -0.16, "HSE06, relaxed": 0.12}]}, {"quantity": "the level (+1/−1) from the conduction edge with H⁻ alone at −1, in eV", "methods_and_checks": ["Plane-wave PAW DFT, in periodic amorphous cells of 52 to 72 metal atoms that a learned potential quenched and r²SCAN relaxed. r²SCAN found the structures, and the hybrids are single points there. DD-PBE0 has 1/ε∞ of exact exchange, and HISS is a double range-separated hybrid. \"HSE06, relaxed\" is no single point, but has each structure converged again in HSE06. At each charge DFT relaxed starting structures about the site, and for a full shell that stayed there a learned potential proposed more. The lowest form at the site was taken, which needn't be the lowest in the cell. Where hops were searched, it then settled, step by step, into any lower minimum that it reaches with its electrons kept, either over less than 0.2 eV or, if that minimum is no hop away, by a way no higher than its lowest hop. Values are for the settled form unless they say otherwise. H was searched throughout one sphere, of radius 3.5 Å about an O, so its forms lie at different places. At +1 it's a hydroxyl. At −1 it was searched as H⁻ on metal, and separately as a hydroxyl beside two electrons that metals trap within 4.2 Å of the H, and a level takes the lower of those in each method unless it says otherwise. That second search mostly began by drawing two metals together as the O between them made way, or by making room for a lone pair on any Sn, Sb or Ge. It had no learned potential, hops or settling, so how fast its form arises is unknown, and charge 0 wasn't started from it. A formation energy has the Fermi level at the conduction edge, counts O from ½O₂ and H from ½H₂ at rest, and has Kumagai and Oba's correction for a charge's images. A level (q/q′) is the Fermi level at which those charges tie. Levels are counted from the same method's conduction edge in the perfect cell, with its atoms at rest, so a negative one is in the gap and a positive one in the band. A site that has no such form, as one that traps nothing, has no value. A random sample of defects was repeated, across some tens of amorphous oxides of In or Sn with various other cations. From each method's conduction edge, 136 levels lay on average 0.53 eV higher in r²SCAN than in the RPA with G₀W₀'s edge, and 0.38 higher in HSE06 (20 and 14% of G₀W₀'s gap). DD-PBE0's and HISS's differed from the RPA's by 2 and 4% of it (root mean squares), though their gaps are 19 and 23% wider. None of those was a one-electron level, or that of a hydroxyl's own search. Shallow forms may ionise in a larger cell. Nothing that this method gives for defects in this film has been checked against measurements. Against six measured amorphous oxides with Sn or Mg, HSE06's gaps were on average 31% too narrow, and HISS's and DD-PBE0's 12 and 15% off (root mean squares). What follows is of the same method in oxides of In, Ga and Zn alone. We found no measured thermodynamic level or formation energy of this defect in an amorphous film, so those and their trends with composition are unchecked. r²SCAN and HSE06 make H a shallow donor in crystalline ZnO, In₂O₃ and β-Ga₂O₃, as H or muonium is observed to be, while DD-PBE0 and HISS put its (+1/−1) level 0.3 eV under β-Ga₂O₃'s conduction edge. In dense amorphous InGaZnO₄ each method makes the lowest H⁺ stabler than the lowest H⁻ up to the conduction edge, in all eight cells, and in HSE06 no neutral atom was stable at any of 58 sites, as measured carriers and muons imply. A hydroxyl beside two trapped electrons, which was searched after that check, is stabler than the cell's lowest H⁺ at the edge in one of them in DD-PBE0 and HISS, and in none in r²SCAN or HSE06. With no bar set, H⁻'s filled level there (at the 50 or so sites where it stood out from the valence band) was on average 27% shallower in HSE06 than a measured state that grows with H but may be OH's, and 3 to 6% deeper in HISS and DD-PBE0. Five of hydrogen's harmonic wavenumbers in crystalline ZnO and In₂O₃ were 5.3% from measured ones in r²SCAN (root mean square, with the stretches' anharmonicity taken out), which just misses our bar of 5%. HSE06's gap of amorphous InGaZnO₄ is 21% under measured ones, and DD-PBE0's and HISS's are 8 to 9% over."], "members": [{"member": "cell 1, site 70", "HSE06": 0.57, "DD-PBE0": 0.15, "HISS": 0.35, "HSE06, relaxed": 0.51}, {"member": "cell 1, site 97", "r²SCAN": 0.63, "HSE06": 0.48, "DD-PBE0": 0.04, "HISS": 0.18, "HSE06, relaxed": 0.42}, {"member": "cell 2, site 161", "r²SCAN": 0.89, "HSE06": 0.73, "DD-PBE0": 0.29, "HISS": 0.42, "HSE06, relaxed": 0.67}, {"member": "cell 2, site 76", "r²SCAN": 0.85, "DD-PBE0": 0.25, "HSE06, relaxed": 0.62}, {"member": "cell 3, site 139", "r²SCAN": 0.55, "HSE06": 0.36, "DD-PBE0": -0.1, "HISS": -0.01, "HSE06, relaxed": 0.31}, {"member": "cell 3, site 76", "r²SCAN": 0.59, "HSE06": 0.43, "DD-PBE0": -0.03, "HISS": 0.01, "HSE06, relaxed": 0.37}, {"member": "cell 4, site 122", "r²SCAN": 1.23, "HSE06": 1.09, "DD-PBE0": 0.64, "HISS": 0.74, "HSE06, relaxed": 1.05}, {"member": "cell 4, site 123", "r²SCAN": 0.79, "HSE06": 0.64, "DD-PBE0": 0.2, "HISS": 0.31, "HSE06, relaxed": 0.59}, {"member": "cell 5, site 86", "r²SCAN": 1.03, "HSE06": 0.86, "DD-PBE0": 0.4, "HISS": 0.43, "HSE06, relaxed": 0.81}, {"member": "cell 5, site 91", "r²SCAN": 1.02, "HSE06": 0.87, "DD-PBE0": 0.42, "HISS": 0.5, "HSE06, relaxed": 0.83}, {"member": "cell 6, site 154", "r²SCAN": 0.9, "HSE06": 0.72, "DD-PBE0": 0.27, "HSE06, relaxed": 0.69}, {"member": "cell 6, site 159", "r²SCAN": 0.6, "HSE06": 0.43, "DD-PBE0": -0.03, "HISS": 0.06, "HSE06, relaxed": 0.39}]}, {"quantity": "the formation energy at charge −1 with H⁻ alone, in eV", "methods_and_checks": ["Plane-wave PAW DFT, in periodic amorphous cells of 52 to 72 metal atoms that a learned potential quenched and r²SCAN relaxed. r²SCAN found the structures, and the hybrids are single points there. DD-PBE0 has 1/ε∞ of exact exchange, and HISS is a double range-separated hybrid. \"HSE06, relaxed\" is no single point, but has each structure converged again in HSE06. At each charge DFT relaxed starting structures about the site, and for a full shell that stayed there a learned potential proposed more. The lowest form at the site was taken, which needn't be the lowest in the cell. Where hops were searched, it then settled, step by step, into any lower minimum that it reaches with its electrons kept, either over less than 0.2 eV or, if that minimum is no hop away, by a way no higher than its lowest hop. Values are for the settled form unless they say otherwise. H was searched throughout one sphere, of radius 3.5 Å about an O, so its forms lie at different places. At +1 it's a hydroxyl. At −1 it was searched as H⁻ on metal, and separately as a hydroxyl beside two electrons that metals trap within 4.2 Å of the H, and a level takes the lower of those in each method unless it says otherwise. That second search mostly began by drawing two metals together as the O between them made way, or by making room for a lone pair on any Sn, Sb or Ge. It had no learned potential, hops or settling, so how fast its form arises is unknown, and charge 0 wasn't started from it. A formation energy has the Fermi level at the conduction edge, counts O from ½O₂ and H from ½H₂ at rest, and has Kumagai and Oba's correction for a charge's images. A level (q/q′) is the Fermi level at which those charges tie. Levels are counted from the same method's conduction edge in the perfect cell, with its atoms at rest, so a negative one is in the gap and a positive one in the band. A site that has no such form, as one that traps nothing, has no value. A random sample of defects was repeated, across some tens of amorphous oxides of In or Sn with various other cations. From each method's conduction edge, 136 levels lay on average 0.53 eV higher in r²SCAN than in the RPA with G₀W₀'s edge, and 0.38 higher in HSE06 (20 and 14% of G₀W₀'s gap). DD-PBE0's and HISS's differed from the RPA's by 2 and 4% of it (root mean squares), though their gaps are 19 and 23% wider. None of those was a one-electron level, or that of a hydroxyl's own search. Shallow forms may ionise in a larger cell. Nothing that this method gives for defects in this film has been checked against measurements. Against six measured amorphous oxides with Sn or Mg, HSE06's gaps were on average 31% too narrow, and HISS's and DD-PBE0's 12 and 15% off (root mean squares). What follows is of the same method in oxides of In, Ga and Zn alone. We found no measured thermodynamic level or formation energy of this defect in an amorphous film, so those and their trends with composition are unchecked. r²SCAN and HSE06 make H a shallow donor in crystalline ZnO, In₂O₃ and β-Ga₂O₃, as H or muonium is observed to be, while DD-PBE0 and HISS put its (+1/−1) level 0.3 eV under β-Ga₂O₃'s conduction edge. In dense amorphous InGaZnO₄ each method makes the lowest H⁺ stabler than the lowest H⁻ up to the conduction edge, in all eight cells, and in HSE06 no neutral atom was stable at any of 58 sites, as measured carriers and muons imply. A hydroxyl beside two trapped electrons, which was searched after that check, is stabler than the cell's lowest H⁺ at the edge in one of them in DD-PBE0 and HISS, and in none in r²SCAN or HSE06. With no bar set, H⁻'s filled level there (at the 50 or so sites where it stood out from the valence band) was on average 27% shallower in HSE06 than a measured state that grows with H but may be OH's, and 3 to 6% deeper in HISS and DD-PBE0. Five of hydrogen's harmonic wavenumbers in crystalline ZnO and In₂O₃ were 5.3% from measured ones in r²SCAN (root mean square, with the stretches' anharmonicity taken out), which just misses our bar of 5%. HSE06's gap of amorphous InGaZnO₄ is 21% under measured ones, and DD-PBE0's and HISS's are 8 to 9% over."], "members": [{"member": "cell 1, site 70", "note": "Its own metals are Sn.", "r²SCAN": 0.71, "HSE06": 0.57, "DD-PBE0": 0.1, "HSE06, relaxed": 0.52}, {"member": "cell 1, site 97", "note": "Its own metals are Zn2."}, {"member": "cell 2, site 161", "note": "Its own metals are Sn.", "r²SCAN": 0.48, "HSE06": 0.27, "DD-PBE0": -0.21, "HISS": -0.16, "HSE06, relaxed": 0.21}, {"member": "cell 2, site 76", "note": "Its own metals are SnZn.", "r²SCAN": 1.0, "HSE06": 0.91, "DD-PBE0": 0.47, "HISS": 0.61, "HSE06, relaxed": 0.84}, {"member": "cell 3, site 139", "note": "Its own metals are Sn.", "r²SCAN": 0.79, "HSE06": 0.57, "DD-PBE0": 0.08, "HISS": 0.08, "HSE06, relaxed": 0.53}, {"member": "cell 3, site 76", "note": "Its own metals are SnZn.", "r²SCAN": 0.89, "HSE06": 0.75, "DD-PBE0": 0.26, "HISS": 0.26, "HSE06, relaxed": 0.67}, {"member": "cell 4, site 122", "note": "Its own metals are Zn2.", "r²SCAN": 1.61, "HSE06": 1.48, "DD-PBE0": 1.0, "HISS": 1.03, "HSE06, relaxed": 1.44}, {"member": "cell 4, site 123", "note": "Its own metals are Zn2.", "r²SCAN": 0.98, "HSE06": 0.89, "DD-PBE0": 0.43, "HISS": 0.54, "HSE06, relaxed": 0.84}, {"member": "cell 5, site 86", "note": "Its own metals are SnZn.", "r²SCAN": 1.4, "HSE06": 1.28, "DD-PBE0": 0.82, "HISS": 0.91, "HSE06, relaxed": 1.21}, {"member": "cell 5, site 91", "note": "Its own metals are Zn2.", "r²SCAN": 1.35, "HSE06": 1.21, "DD-PBE0": 0.74, "HISS": 0.79, "HSE06, relaxed": 1.16}, {"member": "cell 6, site 154", "note": "Its own metals are SnZn.", "r²SCAN": 0.78, "HSE06": 0.59, "HISS": 0.23, "HSE06, relaxed": 0.56}, {"member": "cell 6, site 159", "note": "Its own metals are Zn2.", "r²SCAN": 0.57, "HSE06": 0.41, "DD-PBE0": -0.06, "HISS": 0.05, "HSE06, relaxed": 0.37}]}, {"quantity": "the energy at charge −1 of the hydroxyl beside trapped electrons, over H⁻'s, in eV", "methods_and_checks": ["Plane-wave PAW DFT, in periodic amorphous cells of 52 to 72 metal atoms that a learned potential quenched and r²SCAN relaxed. r²SCAN found the structures, and the hybrids are single points there. DD-PBE0 has 1/ε∞ of exact exchange, and HISS is a double range-separated hybrid. \"HSE06, relaxed\" is no single point, but has each structure converged again in HSE06. At each charge DFT relaxed starting structures about the site, and for a full shell that stayed there a learned potential proposed more. The lowest form at the site was taken, which needn't be the lowest in the cell. Where hops were searched, it then settled, step by step, into any lower minimum that it reaches with its electrons kept, either over less than 0.2 eV or, if that minimum is no hop away, by a way no higher than its lowest hop. Values are for the settled form unless they say otherwise. H was searched throughout one sphere, of radius 3.5 Å about an O, so its forms lie at different places. At +1 it's a hydroxyl. At −1 it was searched as H⁻ on metal, and separately as a hydroxyl beside two electrons that metals trap within 4.2 Å of the H, and a level takes the lower of those in each method unless it says otherwise. That second search mostly began by drawing two metals together as the O between them made way, or by making room for a lone pair on any Sn, Sb or Ge. It had no learned potential, hops or settling, so how fast its form arises is unknown, and charge 0 wasn't started from it. A formation energy has the Fermi level at the conduction edge, counts O from ½O₂ and H from ½H₂ at rest, and has Kumagai and Oba's correction for a charge's images. A level (q/q′) is the Fermi level at which those charges tie. Levels are counted from the same method's conduction edge in the perfect cell, with its atoms at rest, so a negative one is in the gap and a positive one in the band. A site that has no such form, as one that traps nothing, has no value. A random sample of defects was repeated, across some tens of amorphous oxides of In or Sn with various other cations. From each method's conduction edge, 136 levels lay on average 0.53 eV higher in r²SCAN than in the RPA with G₀W₀'s edge, and 0.38 higher in HSE06 (20 and 14% of G₀W₀'s gap). DD-PBE0's and HISS's differed from the RPA's by 2 and 4% of it (root mean squares), though their gaps are 19 and 23% wider. None of those was a one-electron level, or that of a hydroxyl's own search. Shallow forms may ionise in a larger cell. Nothing that this method gives for defects in this film has been checked against measurements. Against six measured amorphous oxides with Sn or Mg, HSE06's gaps were on average 31% too narrow, and HISS's and DD-PBE0's 12 and 15% off (root mean squares). What follows is of the same method in oxides of In, Ga and Zn alone. We found no measured thermodynamic level or formation energy of this defect in an amorphous film, so those and their trends with composition are unchecked. r²SCAN and HSE06 make H a shallow donor in crystalline ZnO, In₂O₃ and β-Ga₂O₃, as H or muonium is observed to be, while DD-PBE0 and HISS put its (+1/−1) level 0.3 eV under β-Ga₂O₃'s conduction edge. In dense amorphous InGaZnO₄ each method makes the lowest H⁺ stabler than the lowest H⁻ up to the conduction edge, in all eight cells, and in HSE06 no neutral atom was stable at any of 58 sites, as measured carriers and muons imply. A hydroxyl beside two trapped electrons, which was searched after that check, is stabler than the cell's lowest H⁺ at the edge in one of them in DD-PBE0 and HISS, and in none in r²SCAN or HSE06. With no bar set, H⁻'s filled level there (at the 50 or so sites where it stood out from the valence band) was on average 27% shallower in HSE06 than a measured state that grows with H but may be OH's, and 3 to 6% deeper in HISS and DD-PBE0. Five of hydrogen's harmonic wavenumbers in crystalline ZnO and In₂O₃ were 5.3% from measured ones in r²SCAN (root mean square, with the stretches' anharmonicity taken out), which just misses our bar of 5%. HSE06's gap of amorphous InGaZnO₄ is 21% under measured ones, and DD-PBE0's and HISS's are 8 to 9% over."], "members": [{"member": "cell 1, site 70", "r²SCAN": -0.32, "HSE06": -0.62, "HISS": -0.87, "HSE06, relaxed": -0.62}, {"member": "cell 1, site 97", "r²SCAN": -0.8}, {"member": "cell 2, site 161", "r²SCAN": -0.62, "HSE06": -0.6, "DD-PBE0": -0.56, "HISS": -0.39, "HSE06, relaxed": -0.59}, {"member": "cell 2, site 76", "r²SCAN": -0.65, "HSE06": -0.7, "DD-PBE0": -0.67, "HISS": -0.62, "HSE06, relaxed": -0.69}, {"member": "cell 3, site 139", "r²SCAN": -0.45, "HSE06": -0.45, "DD-PBE0": -0.36, "HISS": -0.11, "HSE06, relaxed": -0.45}, {"member": "cell 3, site 76", "r²SCAN": -0.87, "HSE06": -0.99, "DD-PBE0": -0.94, "HISS": -0.83, "HSE06, relaxed": -0.95}, {"member": "cell 4, site 122", "r²SCAN": -1.53, "HSE06": -1.5, "DD-PBE0": -1.44, "HISS": -1.24, "HSE06, relaxed": -1.58}, {"member": "cell 4, site 123", "r²SCAN": -0.75, "HSE06": -0.86, "DD-PBE0": -0.83, "HISS": -0.74, "HSE06, relaxed": -0.86}, {"member": "cell 5, site 86", "r²SCAN": -1.07, "HSE06": -1.14, "DD-PBE0": -1.09, "HISS": -0.96}, {"member": "cell 5, site 91", "r²SCAN": -1.07, "HSE06": -1.14, "HISS": -1.05, "HSE06, relaxed": -1.13}, {"member": "cell 6, site 154", "r²SCAN": -0.98, "HSE06": -1.13, "DD-PBE0": -1.15, "HISS": -1.24, "HSE06, relaxed": -1.15}, {"member": "cell 6, site 159", "r²SCAN": -0.07, "HSE06": -0.24, "HISS": -0.21, "HSE06, relaxed": -0.25}]}, {"quantity": "the barrier of the lowest hop found at charge +1 (the proton moves to another O), in eV", "methods_and_checks": ["Plane-wave PAW DFT, in periodic amorphous cells of 52 to 72 metal atoms that a learned potential quenched and r²SCAN relaxed. r²SCAN found the structures, and the hybrids are single points there. DD-PBE0 has 1/ε∞ of exact exchange, and HISS is a double range-separated hybrid. \"HSE06, relaxed\" is no single point, but has each structure converged again in HSE06. At each charge DFT relaxed starting structures about the site, and for a full shell that stayed there a learned potential proposed more. The lowest form at the site was taken, which needn't be the lowest in the cell. Where hops were searched, it then settled, step by step, into any lower minimum that it reaches with its electrons kept, either over less than 0.2 eV or, if that minimum is no hop away, by a way no higher than its lowest hop. Values are for the settled form unless they say otherwise. H was searched throughout one sphere, of radius 3.5 Å about an O, so its forms lie at different places. At +1 it's a hydroxyl. At −1 it was searched as H⁻ on metal, and separately as a hydroxyl beside two electrons that metals trap within 4.2 Å of the H, and a level takes the lower of those in each method unless it says otherwise. That second search mostly began by drawing two metals together as the O between them made way, or by making room for a lone pair on any Sn, Sb or Ge. It had no learned potential, hops or settling, so how fast its form arises is unknown, and charge 0 wasn't started from it. A hop moves an O or H by over 1.5 Å to another site, or changes what an H is bonded to. It keeps any trapped electrons at every minimum and saddle on its way, and in r²SCAN has a barrier back of at least 0.15 eV. Its barrier is r²SCAN's highest saddle over the start, with no zero-point energy or correction for images. Where it has several, those within 0.1 eV of that one were tested too, and some lower ones, as where its prefactor is large. Its rate adds the waiting time over any of them that lengthens the wait by a quarter or more in some method. An untested one may still be the slowest. A rate is along that one way, and counts no time in any minimum but the start. A hop's end may fall further. A single hop may be undone, so these aren't the activation energies of diffusion. A hop is a site's lowest of its sort in r²SCAN, even where the defect would sooner ionise. A site has no value where none of that sort was converged, and may have none where its search suggests a lower one, so those that have one needn't be typical. Nor has it one in a method in which the hop is shallow, with a filled level at its start or a counted saddle over the conduction edge or within 0.3 eV of it. A random sample of defects was repeated, across some tens of amorphous oxides of In or Sn with various other cations. Against the RPA at the same structures, 227 barriers differed by 14% of their mean in r²SCAN, 8% in HSE06, 7% in DD-PBE0 and 18% in HISS (root mean squares). On average r²SCAN's were 7% lower, and HISS's 7% higher. The following tests are of the same methods in amorphous In–Ga–Zn oxides, and not in this film. Converged again in cells eight times as large, in r²SCAN at the lower cutoff, 61 barriers moved by 0.10 eV (root mean square; 12% of their mean), and most where the defect rearranges the film widely. Nine more had saddles whose filled level lay over r²SCAN's conduction edge or within 0.3 eV of it, and at least four of those ionised. Even with their electrons kept at the defect, the nine fell by 25% on average (17% in HSE06 at those structures), and two by over 75%. Nothing that this method gives for defects in this film has been checked against measurements. Against six measured amorphous oxides with Sn or Mg, HSE06's gaps were on average 31% too narrow, and HISS's and DD-PBE0's 12 and 15% off (root mean squares). What follows is of the same method in oxides of In, Ga and Zn alone. We found no measurement of single hops in a film, or of H⁻'s, so only H⁺'s long-range diffusion was tested. For H⁺ in crystalline In₂O₃, HSE06's diffusivity at 450 °C was 6 times the measured one, within our bar of 30 times, but its activation energy was 44% (0.21 eV) too high, which misses our bar of 25%. In amorphous InGaZnO₄, HSE06's diffusivity (a geometric mean of eight cells) was off from four measured ones by a factor of 12 (from the logarithms' root mean square), within the bar of 30, being about 12 times too low at 100 °C and 19 times too high at 400. Its activation energy was 54% (0.44 eV) over the slope through those four, which misses the bar of 25%, and the other methods' were 46 to 68% over. The search was widened after the first comparison, in which HSE06 had a factor of 14 and 61%. In crystalline ZnO, where we set no bar as measured slopes disagree, HSE06's diffusivity at 300 °C was about 85 times two measured ones, which traps may lower. Models of films' anneals and transistors' drift that were built on like calculations have missed their tests against measurements."], "members": [{"member": "cell 1, site 70", "note": "Its own metals are Sn2Zn.", "r²SCAN": 0.61, "HSE06": 0.72, "DD-PBE0": 0.78, "HISS": 0.97, "HSE06, relaxed": 0.72}, {"member": "cell 2, site 161", "note": "Its own metals are Zn3.", "r²SCAN": 1.14, "HSE06": 1.16, "DD-PBE0": 1.18, "HSE06, relaxed": 1.16}, {"member": "cell 2, site 76", "note": "Its own metals are Zn2.", "r²SCAN": 0.43, "HSE06": 0.43, "DD-PBE0": 0.46, "HISS": 0.51, "HSE06, relaxed": 0.43}, {"member": "cell 3, site 139", "note": "Its own metals are SnZn2.", "r²SCAN": 0.43, "HSE06": 0.44, "DD-PBE0": 0.44, "HISS": 0.46, "HSE06, relaxed": 0.44}, {"member": "cell 3, site 76", "note": "Its own metals are Sn2Zn.", "r²SCAN": 0.41, "HSE06": 0.41, "HSE06, relaxed": 0.42}, {"member": "cell 4, site 122", "note": "Its own metals are Zn3.", "r²SCAN": 0.93, "HSE06": 0.95, "DD-PBE0": 0.96, "HISS": 0.98, "HSE06, relaxed": 0.95}, {"member": "cell 4, site 123", "note": "Its own metals are AlSn.", "r²SCAN": 0.37, "HSE06": 0.33, "DD-PBE0": 0.34, "HISS": 0.37, "HSE06, relaxed": 0.33}, {"member": "cell 5, site 86", "note": "Its own metals are SnZn2.", "r²SCAN": 0.76, "HSE06": 0.74, "DD-PBE0": 0.73, "HSE06, relaxed": 0.75}, {"member": "cell 5, site 91", "note": "Its own metals are Sn2Zn.", "r²SCAN": 0.41, "HSE06": 0.46, "DD-PBE0": 0.49, "HISS": 0.56, "HSE06, relaxed": 0.47}, {"member": "cell 6, site 154", "note": "Its own metals are SnZn2.", "r²SCAN": 0.59, "HSE06": 0.58, "DD-PBE0": 0.56, "HISS": 0.53, "HSE06, relaxed": 0.56}, {"member": "cell 6, site 159", "note": "Its own metals are SnZn2.", "r²SCAN": 0.58, "HSE06": 0.65, "HISS": 0.75, "HSE06, relaxed": 0.65}]}, {"quantity": "the barrier of the lowest hop found at charge −1 (H moves among the metals), in eV", "methods_and_checks": ["Plane-wave PAW DFT, in periodic amorphous cells of 52 to 72 metal atoms that a learned potential quenched and r²SCAN relaxed. r²SCAN found the structures, and the hybrids are single points there. DD-PBE0 has 1/ε∞ of exact exchange, and HISS is a double range-separated hybrid. \"HSE06, relaxed\" is no single point, but has each structure converged again in HSE06. At each charge DFT relaxed starting structures about the site, and for a full shell that stayed there a learned potential proposed more. The lowest form at the site was taken, which needn't be the lowest in the cell. Where hops were searched, it then settled, step by step, into any lower minimum that it reaches with its electrons kept, either over less than 0.2 eV or, if that minimum is no hop away, by a way no higher than its lowest hop. Values are for the settled form unless they say otherwise. H was searched throughout one sphere, of radius 3.5 Å about an O, so its forms lie at different places. At +1 it's a hydroxyl. At −1 it was searched as H⁻ on metal, and separately as a hydroxyl beside two electrons that metals trap within 4.2 Å of the H, and a level takes the lower of those in each method unless it says otherwise. That second search mostly began by drawing two metals together as the O between them made way, or by making room for a lone pair on any Sn, Sb or Ge. It had no learned potential, hops or settling, so how fast its form arises is unknown, and charge 0 wasn't started from it. A hop moves an O or H by over 1.5 Å to another site, or changes what an H is bonded to. It keeps any trapped electrons at every minimum and saddle on its way, and in r²SCAN has a barrier back of at least 0.15 eV. Its barrier is r²SCAN's highest saddle over the start, with no zero-point energy or correction for images. Where it has several, those within 0.1 eV of that one were tested too, and some lower ones, as where its prefactor is large. Its rate adds the waiting time over any of them that lengthens the wait by a quarter or more in some method. An untested one may still be the slowest. A rate is along that one way, and counts no time in any minimum but the start. A hop's end may fall further. A single hop may be undone, so these aren't the activation energies of diffusion. A hop is a site's lowest of its sort in r²SCAN, even where the defect would sooner ionise. A site has no value where none of that sort was converged, and may have none where its search suggests a lower one, so those that have one needn't be typical. Nor has it one in a method in which the hop is shallow, with a filled level at its start or a counted saddle over the conduction edge or within 0.3 eV of it. A random sample of defects was repeated, across some tens of amorphous oxides of In or Sn with various other cations. Against the RPA at the same structures, 227 barriers differed by 14% of their mean in r²SCAN, 8% in HSE06, 7% in DD-PBE0 and 18% in HISS (root mean squares). On average r²SCAN's were 7% lower, and HISS's 7% higher. The following tests are of the same methods in amorphous In–Ga–Zn oxides, and not in this film. Converged again in cells eight times as large, in r²SCAN at the lower cutoff, 61 barriers moved by 0.10 eV (root mean square; 12% of their mean), and most where the defect rearranges the film widely. Nine more had saddles whose filled level lay over r²SCAN's conduction edge or within 0.3 eV of it, and at least four of those ionised. Even with their electrons kept at the defect, the nine fell by 25% on average (17% in HSE06 at those structures), and two by over 75%. Nothing that this method gives for defects in this film has been checked against measurements. Against six measured amorphous oxides with Sn or Mg, HSE06's gaps were on average 31% too narrow, and HISS's and DD-PBE0's 12 and 15% off (root mean squares). What follows is of the same method in oxides of In, Ga and Zn alone. We found no measurement of single hops in a film, or of H⁻'s, so only H⁺'s long-range diffusion was tested. For H⁺ in crystalline In₂O₃, HSE06's diffusivity at 450 °C was 6 times the measured one, within our bar of 30 times, but its activation energy was 44% (0.21 eV) too high, which misses our bar of 25%. In amorphous InGaZnO₄, HSE06's diffusivity (a geometric mean of eight cells) was off from four measured ones by a factor of 12 (from the logarithms' root mean square), within the bar of 30, being about 12 times too low at 100 °C and 19 times too high at 400. Its activation energy was 54% (0.44 eV) over the slope through those four, which misses the bar of 25%, and the other methods' were 46 to 68% over. The search was widened after the first comparison, in which HSE06 had a factor of 14 and 61%. In crystalline ZnO, where we set no bar as measured slopes disagree, HSE06's diffusivity at 300 °C was about 85 times two measured ones, which traps may lower. Models of films' anneals and transistors' drift that were built on like calculations have missed their tests against measurements."], "members": [{"member": "cell 1, site 70", "note": "Its own metals are Sn.", "r²SCAN": 0.89, "HSE06": 0.94, "DD-PBE0": 0.97, "HISS": 1.09, "HSE06, relaxed": 0.94}, {"member": "cell 1, site 97", "note": "Its own metals are Zn2.", "r²SCAN": 0.78, "HSE06": 0.74, "DD-PBE0": 0.75, "HISS": 0.77, "HSE06, relaxed": 0.74}, {"member": "cell 2, site 161", "note": "Its own metals are Sn.", "r²SCAN": 0.77, "HSE06": 0.75, "DD-PBE0": 0.74, "HSE06, relaxed": 0.76}, {"member": "cell 2, site 76", "note": "Its own metals are SnZn.", "r²SCAN": 0.21, "HSE06": 0.07, "DD-PBE0": 0.03, "HSE06, relaxed": 0.09}, {"member": "cell 3, site 139", "note": "Its own metals are Sn.", "r²SCAN": 0.34, "HSE06": 0.41, "DD-PBE0": 0.43, "HISS": 0.51, "HSE06, relaxed": 0.4}, {"member": "cell 3, site 76", "note": "Its own metals are SnZn.", "r²SCAN": 0.43, "HSE06": 0.43, "DD-PBE0": 0.44, "HISS": 0.45, "HSE06, relaxed": 0.45}, {"member": "cell 4, site 123", "note": "Its own metals are Zn2. In r²SCAN it would probably ionise first.", "r²SCAN": 1.19, "HSE06": 1.25, "DD-PBE0": 1.27, "HISS": 1.34, "HSE06, relaxed": 1.25}, {"member": "cell 5, site 86", "note": "Its own metals are SnZn.", "r²SCAN": 0.48, "HSE06": 0.48, "DD-PBE0": 0.48, "HISS": 0.5, "HSE06, relaxed": 0.5}, {"member": "cell 5, site 91", "note": "Its own metals are Zn2.", "r²SCAN": 0.3, "HSE06": 0.25, "DD-PBE0": 0.23, "HISS": 0.2, "HSE06, relaxed": 0.25}, {"member": "cell 6, site 154", "note": "Its own metals are SnZn.", "r²SCAN": 1.19, "HSE06": 1.19, "DD-PBE0": 1.19, "HISS": 1.2, "HSE06, relaxed": 1.18}, {"member": "cell 6, site 159", "note": "Its own metals are Zn2.", "r²SCAN": 0.87, "HSE06": 1.06, "DD-PBE0": 1.15, "HISS": 1.4, "HSE06, relaxed": 1.05}]}, {"quantity": "the barrier of the lowest hop found at charge −1 (from H on metal to a hydroxyl), in eV", "methods_and_checks": ["Plane-wave PAW DFT, in periodic amorphous cells of 52 to 72 metal atoms that a learned potential quenched and r²SCAN relaxed. r²SCAN found the structures, and the hybrids are single points there. DD-PBE0 has 1/ε∞ of exact exchange, and HISS is a double range-separated hybrid. \"HSE06, relaxed\" is no single point, but has each structure converged again in HSE06. At each charge DFT relaxed starting structures about the site, and for a full shell that stayed there a learned potential proposed more. The lowest form at the site was taken, which needn't be the lowest in the cell. Where hops were searched, it then settled, step by step, into any lower minimum that it reaches with its electrons kept, either over less than 0.2 eV or, if that minimum is no hop away, by a way no higher than its lowest hop. Values are for the settled form unless they say otherwise. H was searched throughout one sphere, of radius 3.5 Å about an O, so its forms lie at different places. At +1 it's a hydroxyl. At −1 it was searched as H⁻ on metal, and separately as a hydroxyl beside two electrons that metals trap within 4.2 Å of the H, and a level takes the lower of those in each method unless it says otherwise. That second search mostly began by drawing two metals together as the O between them made way, or by making room for a lone pair on any Sn, Sb or Ge. It had no learned potential, hops or settling, so how fast its form arises is unknown, and charge 0 wasn't started from it. A hop moves an O or H by over 1.5 Å to another site, or changes what an H is bonded to. It keeps any trapped electrons at every minimum and saddle on its way, and in r²SCAN has a barrier back of at least 0.15 eV. Its barrier is r²SCAN's highest saddle over the start, with no zero-point energy or correction for images. Where it has several, those within 0.1 eV of that one were tested too, and some lower ones, as where its prefactor is large. Its rate adds the waiting time over any of them that lengthens the wait by a quarter or more in some method. An untested one may still be the slowest. A rate is along that one way, and counts no time in any minimum but the start. A hop's end may fall further. A single hop may be undone, so these aren't the activation energies of diffusion. A hop is a site's lowest of its sort in r²SCAN, even where the defect would sooner ionise. A site has no value where none of that sort was converged, and may have none where its search suggests a lower one, so those that have one needn't be typical. Nor has it one in a method in which the hop is shallow, with a filled level at its start or a counted saddle over the conduction edge or within 0.3 eV of it. A random sample of defects was repeated, across some tens of amorphous oxides of In or Sn with various other cations. Against the RPA at the same structures, 227 barriers differed by 14% of their mean in r²SCAN, 8% in HSE06, 7% in DD-PBE0 and 18% in HISS (root mean squares). On average r²SCAN's were 7% lower, and HISS's 7% higher. The following tests are of the same methods in amorphous In–Ga–Zn oxides, and not in this film. Converged again in cells eight times as large, in r²SCAN at the lower cutoff, 61 barriers moved by 0.10 eV (root mean square; 12% of their mean), and most where the defect rearranges the film widely. Nine more had saddles whose filled level lay over r²SCAN's conduction edge or within 0.3 eV of it, and at least four of those ionised. Even with their electrons kept at the defect, the nine fell by 25% on average (17% in HSE06 at those structures), and two by over 75%. Nothing that this method gives for defects in this film has been checked against measurements. Against six measured amorphous oxides with Sn or Mg, HSE06's gaps were on average 31% too narrow, and HISS's and DD-PBE0's 12 and 15% off (root mean squares). What follows is of the same method in oxides of In, Ga and Zn alone. We found no measurement of single hops in a film, or of H⁻'s, so only H⁺'s long-range diffusion was tested. For H⁺ in crystalline In₂O₃, HSE06's diffusivity at 450 °C was 6 times the measured one, within our bar of 30 times, but its activation energy was 44% (0.21 eV) too high, which misses our bar of 25%. In amorphous InGaZnO₄, HSE06's diffusivity (a geometric mean of eight cells) was off from four measured ones by a factor of 12 (from the logarithms' root mean square), within the bar of 30, being about 12 times too low at 100 °C and 19 times too high at 400. Its activation energy was 54% (0.44 eV) over the slope through those four, which misses the bar of 25%, and the other methods' were 46 to 68% over. The search was widened after the first comparison, in which HSE06 had a factor of 14 and 61%. In crystalline ZnO, where we set no bar as measured slopes disagree, HSE06's diffusivity at 300 °C was about 85 times two measured ones, which traps may lower. Models of films' anneals and transistors' drift that were built on like calculations have missed their tests against measurements."], "members": [{"member": "cell 1, site 70", "note": "Its own metals are Sn.", "r²SCAN": 1.16, "HSE06": 1.26, "DD-PBE0": 1.34, "HISS": 1.61, "HSE06, relaxed": 1.26}, {"member": "cell 1, site 97", "note": "Its own metals are Zn2.", "HSE06": 1.37, "DD-PBE0": 1.42, "HISS": 1.55, "HSE06, relaxed": 1.37}, {"member": "cell 2, site 161", "note": "Its own metals are Sn.", "r²SCAN": 0.34, "HSE06": 0.3, "DD-PBE0": 0.31, "HISS": 0.29, "HSE06, relaxed": 0.31}, {"member": "cell 3, site 139", "note": "Its own metals are Sn.", "r²SCAN": 0.74, "HSE06": 0.79, "DD-PBE0": 0.84, "HISS": 0.98, "HSE06, relaxed": 0.79}, {"member": "cell 3, site 76", "note": "Its own metals are SnZn.", "r²SCAN": 0.56, "HSE06": 0.56, "DD-PBE0": 0.63, "HISS": 0.87, "HSE06, relaxed": 0.58}, {"member": "cell 5, site 86", "note": "Its own metals are SnZn.", "HSE06": 0.99, "DD-PBE0": 1.07, "HISS": 1.34, "HSE06, relaxed": 0.99}, {"member": "cell 6, site 154", "note": "Its own metals are SnZn.", "r²SCAN": 0.99, "HSE06": 1.0, "DD-PBE0": 1.01, "HISS": 0.98, "HSE06, relaxed": 1.0}, {"member": "cell 6, site 159", "note": "Its own metals are Zn2.", "r²SCAN": 1.1, "HSE06": 1.19, "DD-PBE0": 1.25, "HISS": 1.46, "HSE06, relaxed": 1.19}], "agreement": {"margin": 0.05, "all methods": {"on_each_member's_sign": {"agree": 8, "disagree": 0}, "on_each_pair's_order": {"agree": 25, "disagree": 1, "too_close_to_tell": 2}}, "DD-PBE0 against HSE06": {"on_each_member's_sign": {"agree": 8, "disagree": 0}, "on_each_pair's_order": {"agree": 27, "disagree": 0, "too_close_to_tell": 1}, "mean_difference": 0.0512, "mean_absolute_difference_as_percent_of_the_mean_size": 5.5, "mean_absolute_difference_in_changes_between_members_as_percent_of_their_mean_size": 7.5}, "HISS against HSE06": {"on_each_member's_sign": {"agree": 8, "disagree": 0}, "on_each_pair's_order": {"agree": 25, "disagree": 1, "too_close_to_tell": 2}, "mean_difference": 0.203, "mean_absolute_difference_as_percent_of_the_mean_size": 22.5, "mean_absolute_difference_in_changes_between_members_as_percent_of_their_mean_size": 39.8}, "HSE06, relaxed against HSE06": {"on_each_member's_sign": {"agree": 8, "disagree": 0}, "on_each_pair's_order": {"agree": 27, "disagree": 0, "too_close_to_tell": 1}, "mean_difference": 0.00375, "mean_absolute_difference_as_percent_of_the_mean_size": 0.4, "mean_absolute_difference_in_changes_between_members_as_percent_of_their_mean_size": 1.6}, "r²SCAN against HSE06": {"on_each_member's_sign": {"agree": 6, "disagree": 0}, "on_each_pair's_order": {"agree": 15, "disagree": 0}, "mean_difference": -0.035, "mean_absolute_difference_as_percent_of_the_mean_size": 5.7, "mean_absolute_difference_in_changes_between_members_as_percent_of_their_mean_size": 14.6}}}]}